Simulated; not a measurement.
{"formula": "Ca2Mn(AsO4)2·2H2O", "space_group": "P-1", "property": "refractive index and optical absorption", "method": {"name": "r²SCAN+U by independent particles, moved to HSE06's gap, without excitons, local fields, phonons or spin–orbit coupling", "program": "dft", "known_error": "We have no test on magnets, and in our tests on 54 other crystals with direct gaps over 1.2 eV, it missed the refractive index measured below the gap by 3% on average."}, "notes": ["In a magnet one shift for all transitions is crude, and those within an ion's own shell, which colour many such crystals, are missing.", "The onsets share the error of HSE06's gap. We have no test on such salts of divalent manganese, and in our tests on ten ionic halides without moments, to which it gave 4 to 6 eV, HSE06 was 1.1 to 2.6 eV narrower than the measured band gap.", "The remaining notes are on the crystal's structure and ground state.", "In our tests on oxides of divalent Mn or Ni, the gap in r²SCAN with a U was mostly too narrow, by up to 1.8 eV.", "r²SCAN+U can choose the wrong magnetic order, or give one to a crystal that really has none."], "structure": {"cell": {"a": 5.687, "b": 5.858, "c": 6.749, "alpha": 89.9, "beta": 75.83, "gamma": 71.43}, "sites": [["Ca", "2i", 0.3265, 0.4059, 0.7632], ["Mn", "1a", 0, 0, 0], ["H", "2i", 0.0769, 0.7359, 0.3368], ["H", "2i", 0.1918, 0.0633, 0.5703], ["As", "2i", 0.3488, 0.244, 0.2369], ["O", "2i", 0.0741, 0.1553, 0.7019], ["O", "2i", 0.1146, 0.3055, 0.1091], ["O", "2i", 0.2973, 0.4745, 0.4117], ["O", "2i", 0.3778, 0.9799, 0.34], ["O", "2i", 0.3783, 0.7516, 0.9358]], "relaxed_in": "r²SCAN+U (U = 1.7 eV on Mn)", "starting_structure": "a calculated one from the Open Quantum Materials Database"}, "values": {"refractive_index_at_long_wavelengths": 1.72, "electronic_permittivity": 2.95, "refractive_index_at_589_nm": 1.74, "refractive_index_at_589_nm_by_polarisation": {"at 14° from c": 1.73, "at 30° from a": 1.74, "at 32° from b": 1.74}, "birefringence_at_long_wavelengths": 0.015, "birefringence_at_589_nm": 0.015, "abbe_number": 53, "onset_of_direct_absorption_at_1_per_μm_eV": 5.35, "onset_above_band_gap_eV": 1.1, "onset_of_direct_absorption_at_10_per_μm_eV": 6.72, "direct_absorption_at_589_nm_per_μm": 0, "efficiency_of_an_ideal_solar_cell_0.5_μm_thick_by_direct_absorption_percent": 0.0}, "measured": ["Measured: refractive index 1.721 (parabrandtite, at 589 nm, middle principal value).", "Measured: refractive index 1.701 (parabrandtite, at 589 nm, least principal value)."], "ground_state": {"method": "r²SCAN+U", "program": "dft", "energy_above_hull_meV_per_atom": 0, "magnetic_order": "antiferromagnetic"}, "notes_on_the_results": {"notes": ["Every transition is moved up by 1.08 eV, which makes the least direct gap 4.26 eV, as in HSE06. That is also its band gap, to within 0.02 eV.", "The transition across r²SCAN+U's least direct gap is forbidden or nearly so: its Kane energy 2|p|²/m is under 0.01 eV. The first transition at that point whose mean Kane energy is 1 eV or more lies 2.17 eV higher.", "Direct absorption that is under 1 per μm, but can still matter in a thick piece, begins at the least direct gap of 4.26 eV.", "Some polarisation reaches 1 per μm at 5.11 eV, and at 5.93 eV all of them do, a spread of 0.81 eV. The first polarisation lies at 6° from a and the last at 45° from c, 86° apart.", "Up to 11 eV, the mean ε₂, smoothed by 0.1 eV, has a peak of 3.2 at 10.0 eV."]}, "run_times": {"this_property": ["HSE06 single point with band energies (38 atoms, 18 k-points, bands at 7 k-points, spin-polarised): 1.7 min on 16 vCPUs (Intel Xeon).", "r²SCAN+U single point with independent-particle optics (38 atoms, 120 k-points, 60-point k-mesh for the optics, 256 bands, k·p interpolation between the k-points, spin-polarised): 2.0 min on 16 vCPUs (Intel Xeon).", "r²SCAN+U single point with independent-particle optics (38 atoms, 120 k-points, 1 k-point for the optics, 85 empty bands, spin-polarised): 93 s on 16 vCPUs (AMD EPYC).", "Together these used 84 vCPU-minutes."]}}